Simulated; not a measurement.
{"formula": "Pd3Ag2Sb2", "space_group": "R-3m", "property": "plasma frequency and Fermi velocity", "method": {"name": "r²SCAN", "program": "The DFT code and BoltzTraP2 26.3.1", "known_error": "In our tests on 28 metals, its plasma frequencies missed the measured ones by 13% in the median and were mostly too high, most of all in the magnets Fe and FeSn, at 1.7 and 2.6 times the measured."}, "notes": ["BoltzTraP2 interpolated the bands from 168 irreducible k-points. The sums over the Fermi surface are at 300 K, without spin–orbit coupling. The plasma frequency is Drude's, unscreened. All electrons are taken to have one mean free path λ, which isn't calculated. Correlations that make electrons heavier are left out."], "values": {"plasma_frequency_eV": 5.32, "rms_fermi_velocity_1e5_m_per_s": 9.88, "resistivity_times_mean_free_path_1e-16_ohm_m2": 17.7, "lowest_plasma_frequency_eV": 2.44, "highest_plasma_frequency_eV": 6.28, "resistivity_times_mean_free_path_along_best_axis_1e-16_ohm_m2": 12.8, "resistivity_times_mean_free_path_along_worst_axis_1e-16_ohm_m2": 76.9}, "structure": {"cell": {"a": 4.594, "c": 20.971}, "sites": [["Pd", "3a", 0, 0, 0], ["Pd", "6c", 0, 0, 0.2735], ["Ag", "6c", 0, 0, 0.1383], ["Sb", "6c", 0, 0, 0.404]], "relaxed_in": "r²SCAN", "starting_structure": "a calculated one from the Alexandria database"}, "ground_state": {"method": "r²SCAN", "program": "dft", "energy_above_hull_meV_per_atom": 56, "magnetic_order": "none"}, "notes_on_the_results": {"notes": ["The plasma frequency is 6.28 eV in the ab plane and 2.44 along c, with a root mean square of 5.32. On their own k-mesh, these sums have 0.20 states per eV and atom at the Fermi level.", "The resistivity times λ is 12.8 × 10⁻¹⁶ Ω m² in the ab plane and 76.9 along c, with a harmonic mean of 17.7."]}, "run_times": {"this_property": ["r²SCAN single point with band energies, 2 runs (7 atoms, 392 k-points): 14 s (bands at 80 k-points) and 22 s (bands at 168 k-points) on 4 vCPUs (AMD EPYC).", "r²SCAN single point with band energies (7 atoms, 392 k-points, bands at 320 k-points): 12 s on 16 vCPUs (AMD EPYC).", "BoltzTraP2, band interpolation and Boltzmann transport, 2 runs (7 atoms, 5 bands): 7 s (80 irreducible k-points) and 8 s (168 irreducible k-points) on 4 vCPUs (AMD EPYC).", "Together these used 6.6 vCPU-minutes."]}}